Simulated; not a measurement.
{"conductor": "MoSi2 (C11b)", "grain_boundary": "asymmetric 60° boundary (-9 3 4)/(-5 -1 20)", "guest": "O", "series": ["3.32 guests per nm² at the asymmetric 60° boundary (-9 3 4)/(-5 -1 20) of MoSi2 (C11b)"], "method_of_the_energies": "Plane-wave PAW DFT in our DFT code, at 0 K, without vibrations or spin–orbit coupling. The periodic cell has 299 atoms, and two boundaries about 17 Å apart, which an inversion makes alike. r²SCAN relaxed its atoms (to 0.015 eV/Å, on a coarser mesh, and without the program's test for saddles) and its third vector. The energies are single points on a mesh of 16 k-points in the whole zone, in a single layer along the normal, with a Gaussian smearing of 0.15 eV extrapolated to none, and with the search for lower electronic states on. Those in PBEsol and RPBE are on r²SCAN's structures, scaled evenly to each method's own bulk volume. The plane waves fade out smoothly around 540 eV in r²SCAN, 510 eV in PBEsol and 510 eV in RPBE. The segregation energy is the mean cost of moving a guest to the boundary from the perfect crystal, so a negative one favours the boundary. In the perfect crystal the guest is taken as an added atom, and has the lowest of 3 forms that r²SCAN relaxed, in holes that a learned potential proposed. That cell is fixed, and has 288 sites and 36 k-points. Any of the host's formula units that are gained or lost count at the bulk's energy. The clean boundary has the same cutoffs and k-points.", "method_of_the_resistance": "Landauer transmission at zero bias between two semi-infinite perfect crystals, from plane-wave PAW DFT in our DFT code, in r²SCAN, PBEsol and LAK (the meta-GGA of Lebeda, Aschebrock and Kümmel), all on one structure. The junction's potential comes from a slab of 511 atoms, with about 20 Å or more of each crystal, k-points that span 38 Å or more, a Gaussian smearing of 0.1 eV and no search for lower electronic states. Each crystal's potential comes from a bulk run of its own. The plane waves fade out smoothly around 540 eV in r²SCAN, 510 eV in PBEsol and 570 eV in LAK. The conductance per area, G, is averaged over the electrons' energies at 300 K, with the atoms at rest, and is summed over 114 inequivalent k-points in r²SCAN, on a fixed mesh of 16×14. With G₁ and G₂ the perfect crystals' ballistic conductances, the specific resistance is 1/G − (1/G₁ + 1/G₂)/2, a formula that takes the arriving electrons' directions to be randomised. 1 fΩ m² is 10⁻¹⁵ Ω m². The junction is one boundary of the periodic cell, cut midway to the next on each side, and not relaxed again. The program's second, refined self-consistent run was left out.", "structure_found_by": "The clean boundary is the lowest that r²SCAN relaxed after a search on learned potentials. Each of its repeats was given 4 guests. 4 independent searches, and one more from their best, made 6,601 trials on the learned PET-MAD-XS, many with annealing, that varied the guests' places and the host's atoms. The learned PET-MAD ranked the best, and another learned potential annealed the lowest again. r²SCAN relaxed 20 candidates, and this is the lowest that ended soundly, as the relaxation's mesh ranked them. No larger repeat was tried, and the search kept the boundary to a layer about 10 Å thick. The host could rebuild, so the added resistance includes any change of the host's own form, and the segregation energy any gain that the clean boundary's search had missed.", "tests": "For three lone O and C atoms at such boundaries in Ru and Cu, finer meshes at the boundary changed the segregation energy by at most 0.025 eV (2.5%). A finer sum over k-points, with 15 Å of each crystal in place of 11, changed the added resistance by at most 3% of itself. Thicker grains weren't tested with a guest. Without one, grains about 1.7 times as thick changed the resistance by 7% in MoSi2, by 4% in Cu and by under 2% in seven other conductors. On 15 ordered grain boundaries in 11 conductors, 25 Å of each crystal in the slab changed the resistance by at most 0.5%. As a second code, SIESTA with TBtrans repeated 21 of our smaller general boundaries and faults in PBEsol, on the same structures and by the same formula. Of those, 9 had guests, and all were drawn at random. Our DFT code's whole resistance differed from SIESTA's by a median 0.9%, and by at most 19%.", "lab_check": "We found no usable measurement of what a known amount of an impurity adds to a boundary's resistance. On elemental metals' clean boundaries this method missed its lab check, as in earlier studies, since real polycrystals resisted up to several times as much. These energies haven't been compared with measurements.", "geometry": {"chosen": "At random, from the boundaries with unlike planes on the two sides that fit a small periodic cell, are turned by over 15° and lie over 10° from a symmetric one. It stands for a general boundary, but isn't a draw from a real film's.", "lower grain": {"plane": "(-9 3 4)", "along_x": "[-1 -3 0]"}, "upper grain": {"plane": "(-5 -1 20)", "along_x": "[-3 -5 -1]"}, "disorientation_deg": 60, "that_smallest_equivalent_rotation's_axis_from_the_boundary's_normal_deg": 64, "largest_strain_of_either_grain_in_the_plane_percent": 0.14, "r²SCAN_lattice_constants_A": [3.202, 3.202, 7.818]}, "doubts": ["Some of these results are doubtful; see the notes after them."], "guests_per_nm2": 3.32, "segregation_energy_eV": {"r²SCAN": -3.55, "PBEsol": -3.11, "RPBE": -3.16}, "resistance": {"r²SCAN": {"specific_resistance_fOhm_m2": 28.2, "conductance_per_fOhm_m2": 0.02769, "perfect_crystal's_ballistic_conductance_per_fOhm_m2": {"lower grain": 0.117, "upper grain": 0.138}, "percent_of_channels_reflected": {"lower grain": 76.4, "upper grain": 80.0}, "percent_that_must_reflect_for_want_of_a_channel_at_the_same_wavevector_of_this_cell": {"lower grain": 25.0, "upper grain": 36.0}, "change_in_the_resistance_on_every_other_k_point_percent": -1.6}, "PBEsol": {"specific_resistance_fOhm_m2": 24.0, "conductance_per_fOhm_m2": 0.03216, "perfect_crystal's_ballistic_conductance_per_fOhm_m2": {"lower grain": 0.129, "upper grain": 0.157}, "percent_of_channels_reflected": {"lower grain": 75.1, "upper grain": 79.5}, "percent_that_must_reflect_for_want_of_a_channel_at_the_same_wavevector_of_this_cell": {"lower grain": 18.0, "upper grain": 32.0}, "change_in_the_resistance_on_every_other_k_point_percent": -4.8}, "LAK": {"specific_resistance_fOhm_m2": 36.1, "conductance_per_fOhm_m2": 0.02224, "perfect_crystal's_ballistic_conductance_per_fOhm_m2": {"lower grain": 0.105, "upper grain": 0.121}, "percent_of_channels_reflected": {"lower grain": 78.9, "upper grain": 81.6}, "percent_that_must_reflect_for_want_of_a_channel_at_the_same_wavevector_of_this_cell": {"lower grain": 34.0, "upper grain": 42.0}, "change_in_the_resistance_on_every_other_k_point_percent": 4.9}}, "its_range_across_methods_as_percent_of_their_mean": 41.0, "resistivity_that_one_such_boundary_across_a_line_every_10_nm_would_add_uOhm_cm": {"r²SCAN": 282, "PBEsol": 240, "LAK": 361}, "the_clean_boundary": {"r²SCAN_energy_J_m2": 1.73, "specific_resistance_fOhm_m2": {"r²SCAN": 21.0, "PBEsol": 18.4, "LAK": 26.2}}, "added_resistance": {"fOhm_m2": {"r²SCAN": 7.2, "PBEsol": 5.6, "LAK": 9.9}, "as_percent_of_the_clean": {"r²SCAN": 34.3, "PBEsol": 30.3, "LAK": 37.9}, "agreement": "Every method has the resistance rise.", "fOhm_m2_on_every_other_k_point": {"r²SCAN": 6.5, "PBEsol": 5.2, "LAK": 8.5}}, "the_boundary": {"about": "In r²SCAN, against the perfect crystal with as many atoms. An atom is disturbed if its dozen or so nearest neighbours lie, as a root mean square, over 0.26 Å from their places on either side, where one of the wrong element counts as missing. Those counts, the distances and the holes are of the host's atoms alone. A guest's neighbours reach to 1.25 times its shortest bond to another element, allowing for the atoms' sizes.", "guests": [{"height_over_the_boundary's_plane_A": -0.9, "neighbours_A": [["Si", 1.67], ["Mo", 2.09], ["Mo", 2.2], ["Mo", 2.3]], "Voronoi_volume_A3": 12.3, "Bader_charge_e": -1.46}, {"height_over_the_boundary's_plane_A": -0.4, "neighbours_A": [["Si", 1.72], ["Si", 1.75], ["Si", 2.04]], "Voronoi_volume_A3": 10.5, "Bader_charge_e": -1.74}, {"height_over_the_boundary's_plane_A": 0.8, "neighbours_A": [["Si", 1.77], ["Si", 1.78], ["Si", 1.86]], "Voronoi_volume_A3": 12.1, "Bader_charge_e": -1.74}, {"height_over_the_boundary's_plane_A": 1.2, "neighbours_A": [["Si", 1.69], ["Mo", 2.16], ["Mo", 2.25], ["Mo", 2.27]], "Voronoi_volume_A3": 13.3, "Bader_charge_e": -1.44}], "the_guest_in_the_bulk": {"sort": "an added atom", "neighbours_A": [["Si", 1.79], ["Si", 1.79], ["Mo", 2.05], ["Mo", 2.05]], "Voronoi_volume_A3": 8.8, "Bader_charge_e": -1.67}, "host's_atoms_gained_by_each_repeat": -3, "with_the_guests": {"repeat's_area_A2": 120.6, "excess_volume_A3_per_A2": 0.59, "disturbed_atoms_per_nm2": 43.9, "thickness_of_their_layer_A": 8.5, "change_in_pairs_within_2.92_A_per_nm2": {"Si–Si": -8.3, "Si–Mo": -21.6, "Mo–Mo": 0.8}, "shortest_distances_A": {"Si–Si": {"here": 2.27, "in_the_bulk": 2.58}, "Si–Mo": {"here": 2.45, "in_the_bulk": 2.6}, "Mo–Mo": {"here": 2.57, "in_the_bulk": 3.2}}, "roomiest_hole's_distance_to_its_atoms_A": {"here": 2.39, "in_the_bulk": 1.73}}, "clean": {"repeat's_area_A2": 120.6, "excess_volume_A3_per_A2": 0.3, "disturbed_atoms_per_nm2": 37.3, "thickness_of_their_layer_A": 6.8, "change_in_pairs_within_2.92_A_per_nm2": {"Si–Si": -2.5, "Si–Mo": -14.9, "Mo–Mo": 0.8}, "shortest_distances_A": {"Si–Si": {"here": 2.27, "in_the_bulk": 2.58}, "Si–Mo": {"here": 2.43, "in_the_bulk": 2.6}, "Mo–Mo": {"here": 2.59, "in_the_bulk": 3.2}}, "roomiest_hole's_distance_to_its_atoms_A": {"here": 2.07, "in_the_bulk": 1.73}}}, "structure": {"repeat_in_the_plane_A": [[10.1225, 0.0, 0.0], [1.0175, 11.9165, 0.0]], "lower_crystal": {"fills_the_heights_below_A": 0.0, "vectors_A": [[10.1225, 0.0, 0.0], [1.0175, 11.9165, 0.0], [2.0227, -4.0297, 0.3325]], "atoms_A": [["Mo", 2.027, 6.045, -0.499], ["Si", 2.028, 8.631, -0.053], ["Si", 2.029, 11.172, 0.385]]}, "atoms_between_A": [["Si", 9.114, 3.288, 0.048], ["Mo", 7.093, 9.9, 0.17], ["Si", 4.048, 4.601, 0.28], ["Si", 2.028, 11.177, 0.388], ["Mo", 9.116, 5.872, 0.502], ["Si", 6.074, 0.569, 0.612], ["Si", 4.05, 7.147, 0.719], ["Mo", 1.011, 1.845, 0.826], ["Si", 9.118, 8.455, 0.949], ["Si", 6.074, 3.117, 1.052], ["Mo", 4.057, 9.732, 1.162], ["Si", 1.009, 4.429, 1.287], ["Si", 9.118, 11.003, 1.385], ["Mo", 6.079, 5.701, 1.49], ["Si", 3.038, 0.402, 1.606], ["Si", 1.014, 6.976, 1.724], ["Mo", 8.094, 1.672, 1.815], ["Si", 6.08, 8.286, 1.944], ["Si", 3.037, 2.95, 2.044], ["Mo", 1.015, 9.558, 2.156], ["Si", 8.104, 4.251, 2.27], ["Si", 6.082, 10.832, 2.388], ["Mo", 3.032, 5.539, 2.477], ["Si", 10.109, 0.227, 2.622], ["Si", 8.111, 6.801, 2.717], ["Mo", 5.064, 1.498, 2.813], ["Si", 3.04, 8.109, 2.941], ["Si", 10.123, 2.765, 3.052], ["Mo", 8.103, 9.384, 3.162], ["Si", 5.058, 4.089, 3.276], ["Si", 3.045, 10.668, 3.359], ["Mo", 10.119, 5.353, 3.505], ["Si", 7.1, 0.056, 3.61], ["Si", 5.066, 6.642, 3.697], ["Mo", 2.024, 1.336, 3.791], ["Si", 10.12, 7.933, 3.962], ["Si", 7.106, 2.59, 4.051], ["Mo", 5.068, 9.21, 4.155], ["Si", 2.027, 3.919, 4.267], ["Si", 10.113, 10.497, 4.401], ["Mo", 7.097, 5.175, 4.463], ["Si", 5.049, 11.81, 4.605], ["Si", 2.027, 6.467, 4.746], ["Mo", 9.127, 1.144, 4.786], ["Si", 7.092, 7.75, 4.915], ["Si", 4.036, 2.456, 5.009], ["Mo", 2.03, 9.05, 5.122], ["Si", 9.107, 3.713, 5.253], ["Si", 7.115, 10.36, 5.388], ["Mo", 4.066, 5.017, 5.413], ["Si", 2.027, 11.654, 5.563], ["Mo", 6.05, 0.992, 5.772], ["Si", 9.045, 6.297, 5.819], ["Si", 4.023, 7.572, 5.983], ["Si", 1.007, 2.281, 6.055], ["Mo", 9.113, 8.888, 6.103], ["Si", 6.076, 3.55, 6.207], ["Si", 4.033, 10.145, 6.342], ["Mo", 0.985, 4.854, 6.452], ["Si", 6.07, 6.12, 6.625], ["Si", 9.064, 11.481, 6.723], ["Mo", 3.023, 0.859, 6.737], ["Si", 1.039, 7.474, 6.929], ["Mo", 6.07, 8.722, 7.086], ["Si", 3.067, 3.513, 7.197], ["Si", 1.033, 10.016, 7.223], ["Si", 5.945, 11.336, 7.461], ["Mo", 8.032, 4.525, 7.478], ["Si", 7.797, 1.972, 7.509], ["Mo", 0.051, 0.661, 7.806], ["Si", 5.076, 1.994, 7.939], ["O", 8.017, 8.595, 8.103], ["Mo", 3.055, 8.603, 8.133], ["Si", 10.08, 3.241, 8.161], ["Si", 2.665, 5.887, 8.269], ["Mo", 5.043, 4.588, 8.421], ["Si", 3.094, 11.165, 8.491], ["O", 8.245, 10.997, 8.528], ["Si", 10.056, 5.884, 8.619], ["Mo", 7.484, 6.681, 8.764], ["Si", 4.966, 7.101, 8.868], ["Si", 5.095, 9.778, 9.275], ["Si", 8.122, 9.535, 9.484], ["Si", 1.654, 1.462, 9.628], ["Mo", 4.026, 0.441, 9.736], ["Si", 6.516, 0.028, 9.774], ["Si", 10.466, 11.282, 9.782], ["O", 9.864, 9.526, 9.793], ["Si", 8.985, 1.777, 9.906], ["Mo", 6.542, 2.466, 9.997], ["Si", 3.963, 3.027, 10.11], ["O", 2.016, 8.348, 10.141], ["Si", 1.404, 3.742, 10.3], ["Mo", 9.061, 4.309, 10.425], ["Si", 6.559, 4.974, 10.446], ["Si", 3.978, 5.557, 10.58], ["Mo", 1.459, 6.248, 10.72], ["Si", 8.995, 6.811, 10.844], ["Si", 6.539, 7.588, 10.946], ["Mo", 3.962, 8.143, 11.057], ["Si", 10.804, 8.771, 11.096], ["Mo", 6.511, 10.123, 11.336], ["Si", 4.029, 10.718, 11.477], ["Si", 1.471, 11.373, 11.745], ["Mo", 8.028, 0.236, 11.772], ["Si", 5.494, 0.803, 11.868], ["Si", 2.951, 1.389, 11.934], ["Mo", 0.465, 2.056, 12.056], ["Si", 8.026, 2.698, 12.163], ["Si", 5.489, 3.367, 12.256], ["Mo", 2.957, 3.994, 12.368], ["Si", 0.429, 4.625, 12.486], ["Si", 8.022, 5.269, 12.618], ["Mo", 5.487, 5.926, 12.702], ["Si", 2.965, 6.553, 12.837], ["Si", 10.564, 7.19, 12.983], ["Mo", 8.03, 7.815, 13.074], ["Si", 5.509, 8.495, 13.12], ["Si", 2.959, 9.111, 13.257], ["Si", 8.086, 10.376, 13.38], ["Mo", 10.6, 9.749, 13.4], ["Si", 5.509, 11.056, 13.599], ["Mo", 2.988, 11.702, 13.714], ["Si", 9.546, 0.433, 13.822], ["Si", 7.019, 1.068, 13.96], ["Mo", 4.479, 1.728, 14.046], ["Si", 1.962, 2.345, 14.152], ["Si", 9.548, 2.998, 14.281], ["Mo", 7.012, 3.656, 14.374], ["Si", 4.494, 4.285, 14.471], ["Si", 1.949, 4.929, 14.618], ["Mo", 9.555, 5.557, 14.724], ["Si", 7.028, 6.237, 14.79], ["Si", 4.484, 6.867, 14.935], ["Mo", 1.957, 7.488, 15.064], ["Si", 9.547, 8.139, 15.143], ["Si", 7.023, 8.807, 15.248], ["Mo", 4.486, 9.435, 15.368], ["Si", 1.957, 10.061, 15.464], ["Si", 9.538, 10.721, 15.598], ["Mo", 7.022, 11.357, 15.695], ["Si", 3.491, 0.081, 15.814], ["Si", 0.94, 0.729, 15.951], ["Mo", 8.541, 1.373, 16.047], ["Si", 6.01, 2.012, 16.134], ["Si", 3.467, 2.664, 16.274], ["Mo", 0.949, 3.297, 16.374], ["Si", 8.541, 3.94, 16.471], ["Si", 6.003, 4.599, 16.594], ["Mo", 3.476, 5.23, 16.704]], "upper_crystal": {"fills_the_heights_above_A": 16.753, "vectors_A": [[10.1225, 0.0, 0.0], [1.0175, 11.9165, 0.0], [2.5322, 1.9283, 0.3319]], "atoms_A": [["Mo", 3.476, 5.23, 16.704], ["Si", 2.463, 6.175, 18.93], ["Si", 1.467, 7.103, 21.117]]}}, "notes_on_the_results": {"doubts": ["The host has changed its form, which the added resistance includes. With the guests taken out again, r²SCAN relaxes it to 3.85 eV a repeat above the clean form, where it has 31.8 fΩ m² against the clean form's 21.0.", "This crystal has few states at its Fermi level, so a defect's energy settles slowly with the cell. Neither the bulk's cell nor the boundary's is shown to be large enough for the segregation energy.", "Fewer than two of the independent searches ended on a form that r²SCAN puts within 0.03 J/m² of this one, so a lower one may well exist.", "This conductor has so few channels that over a quarter find none across the boundary at the same wavevector of this repeat. A boundary with no short repeat may resist quite differently.", "In r²SCAN, PBEsol and LAK: a crystal has few channels. ", "Of the clean boundary. In LAK: the sum over k-points may be over 5% off."]}, "run_times": ["search for the boundary's low forms, on the learned potentials PET-MAD-XS and PET-MAD, 5 runs: 6,760 to 6,920 s each on 32 vCPUs (AMD EPYC, Intel Xeon).", "anneals by molecular dynamics, and relaxations with a learned potential, and not DFT (299 atoms): 682 s on one shared H100.", "r²SCAN relaxation of a form of the boundary, in our DFT code, 20 runs (299 atoms): 15 to 49 s each on one H200.", "r²SCAN single points of the grains' perfect crystals, in our DFT code, 2 runs (3 atoms): 8 to 13 s each on one H200.", "r²SCAN relaxation of the clean boundary, in our DFT code (297 atoms): 10 s on one H200.", "relaxations of the guest in the perfect crystal's holes, on the learned potential PET-MAD (289 atoms): 181 s on 32 vCPUs (Intel Xeon).", "r²SCAN relaxation of the guest in the perfect crystal, in our DFT code, 3 runs (289 atoms): 18 to 23 s each on one H100.", "r²SCAN single point of the perfect supercell, in our DFT code, 2 runs (288 atoms): 10 to 56 s each on one H100.", "r²SCAN single point of the guest in the perfect crystal, in our DFT code (289 atoms): 84 s on one H100.", "PBEsol relaxation of the bulk, in our DFT code (3 atoms): 36 s on 16 vCPUs (AMD EPYC).", "PBEsol single point of the guest in the perfect crystal, in our DFT code (289 atoms): 49 s on one H100.", "PBEsol single point of the perfect supercell, in our DFT code (288 atoms): 30 s on one H100.", "RPBE relaxation of the bulk, in our DFT code (3 atoms): 35 s on 16 vCPUs (AMD EPYC).", "RPBE single point of the guest in the perfect crystal, in our DFT code (289 atoms): 53 s on one H100.", "RPBE single point of the perfect supercell, in our DFT code (288 atoms): 33 s on one H100.", "r²SCAN single point of the bicrystal with its guests, in our DFT code (299 atoms): 121 s on one H200.", "PBEsol single point of the bicrystal with its guests, in our DFT code (299 atoms): 56 s on one H200.", "PBEsol single points of the grains' perfect crystals, in our DFT code (3 atoms): 12 s on one H200.", "RPBE single point of the bicrystal with its guests, in our DFT code (299 atoms): 57 s on one H200.", "RPBE single points of the grains' perfect crystals, in our DFT code (3 atoms): 14 s on one H200.", "r²SCAN single point of the bicrystal, in our DFT code (297 atoms): 120 s on one H200.", "PBEsol single point of the bicrystal, in our DFT code (297 atoms): 55 s on one H200.", "RPBE single point of the bicrystal, in our DFT code (297 atoms): 58 s on one H200.", "r²SCAN transmission in our DFT code, 3 runs (507 to 511 atoms): 450 to 483 s each on one H200.", "PBEsol transmission in our DFT code, 2 runs (510 to 511 atoms): 429 to 451 s each on one H200.", "LAK transmission in our DFT code, 2 runs (510 to 511 atoms): 513 to 560 s each on one H200.", "r²SCAN relaxation of the boundary with its guests taken out again, in our DFT code (291 atoms): 22 s on one H200."]}